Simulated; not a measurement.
{"formula": "Ga3AlP4", "space_group": "I-42m", "property": "point defect", "of": {"defect": "Ga on Al's site"}, "method": {"name": "r²SCAN supercell at one k-point, searched from several starting structures in PBEsol, corrected for its size, and set against HSE06's band edges", "program": "VASP 6.6.1, with our DFT code for the band edges and the permittivity, and pydefect 0.10.1 for the correction", "known_error": "This sort of defect wasn't checked systematically, but donors' levels deeper than 0.1 eV were 0.4 eV from measured ones on average, and anion vacancies' 0.6 eV; formation energies were 0.5 eV off for Schottky and Frenkel pairs, nearly all in halides, and a like calculation of neutral oxygen vacancies was 0.8 eV off."}, "notes": ["An electron that might trap itself beside it wasn't sought. Only the nearest neighbours are listed, so longer bonds may be left out.", "The remaining notes are on the crystal's structure and ground state.", "The gap in r²SCAN is typically 20 to 30% too narrow, by our tests."], "caution": "Some of these results are doubtful; see the notes after them.", "values": {"host_band_gap_eV": 2.29, "stable_charges": [0], "transition_levels": [], "formation_energy_with_fermi_level_at_valence_band_top_eV": {"0": -0.01}, "formation_energy_with_fermi_level_in_mid_gap_eV": -0.01, "growth_for_these_energies": {"favours_the_defect": "most", "chemical_potentials_from_elements_at_0_K_eV": {"Ga": 0.0, "Al": -0.44}, "in_equilibrium_with": ["solid AlP from the Materials Project", "solid GaP from the Materials Project"]}}, "structure": {"cell": {"a": 5.459, "c": 10.918}, "sites": [["Ga", "2a", 0, 0, 0], ["Ga", "4d", 0, 0.5, 0.25], ["Al", "2b", 0, 0, 0.5], ["P", "8i", 0.2503, 0.2503, 0.375]], "relaxed_in": "r²SCAN", "starting_structure": "a calculated one from the Alexandria database"}, "ground_state": {"method": "r²SCAN", "program": "our DFT code", "energy_above_hull_meV_per_atom": 3, "magnetic_order": "none"}, "notes_on_the_results": {"notes": ["Charges from +2 to −2 were calculated, in a supercell of 48 atoms whose images lie 10.2 Å apart. There, at one mean-value k-point, away from Γ, VASP relaxed 15 defect structures with PBEsol, and then, with r²SCAN, the best at each charge that the defect held. A relaxation stops, often at its first step in the second functional, once it is predicted to gain under 4 meV more in the first or 8 meV in the second, and that gain is counted. One that runs out of steps may have up to 50 meV left. The size correction (after Kumagai and Oba) uses a static permittivity of 10.9.", "Aligned by the mean electrostatic potential, HSE06's valence-band top lies 0.27 eV below r²SCAN's, and its conduction-band bottom 0.12 eV above r²SCAN's, whose gap is 1.89 eV with the supercell's settings. Unless it is said below, a deep level stays put while those edges move, so its depth changes by that edge's shift.", "The defect is neutral at every Fermi level, with no level in the gap.", "At a charge of 0, it has 4 P at 2.37 Å, where Al had 4 P at 2.37 Å.", "These energies put the crystal 3 meV per atom above its competing phases of other formulas, which is within the functional's error, so it is taken as level with them, which narrows the chemical potentials' range or fixes them.", "With the Fermi level at the valence-band top, the formation energy is 1.64 eV at a charge of +2. By these runs that charge is never stable, and in a larger cell the defect may not keep it.", "When neutral it costs about nothing, so it mixes freely with the host."]}, "run_times": {"this_property": ["Our DFT code, r²SCAN single point (8 atoms, 75 k-points): 3 s on 4 vCPUs (AMD EPYC 9R45).", "Our DFT code, HSE06 single point with band energies (8 atoms, 75 k-points, bands at 3 k-points): 34 s on 16 vCPUs (AMD EPYC).", "Our DFT code, r²SCAN single point with band energies (8 atoms, 147 k-points, bands at 4 k-points): 13 s on 4 vCPUs (Intel Xeon Platinum 8259CL).", "Our DFT code, r²SCAN DFPT Γ-point phonons, permittivity and Born charges with their ground state (8 atoms, 5×5×5 k-mesh, further k-points of its own for the field's response): 97 s on 4 vCPUs (Intel Xeon Platinum 8259CL).", "pydefect, finite-size charge corrections, 13 runs: 2 s each on 4 vCPUs (AMD EPYC), summing to 26 s.", "Its runs, timed or not, include those on the perfect crystal, and any on an element, but not those behind its hull of competing phases."]}}